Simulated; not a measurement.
{"formula": "Mg2RhB6", "space_group": "Pbam", "property": "Bader charges", "method": {"name": "r²SCAN, with Bader's analysis of the density", "program": "our DFT code", "known_error": "In our tests on over 100 crystals, our DFT code's and VASP's mean charges of an element differed by 0.01 e in the median, and by about 0.3 e at most, in perchlorates, where our DFT code's match a calculation with all the electrons."}, "notes": ["Sites are numbered by element in the order of the structure's list, and are given only where an element's atoms differ by 0.05 e or more.", "A Bader charge is not an oxidation state: in a salt it's usually smaller, and in an alloy it also counts how the atoms share the space.", "Our own script averages the atoms' charges, and gives any maximum of the density on a bond between two like atoms of a non-metal or metalloid to those atoms.", "Electrons between the atoms, as in an electride, count as an atom's unless the density has a maximum there."], "values": {"mean_charges_e": {"Mg": 1.71, "Rh": -0.2, "B": -0.54}, "charges_of_unlike_sites_e": {"B1": -0.5, "B2": -0.43, "B3": -0.63, "B4": -0.55, "B5": -0.51, "B6": -0.59}, "mean_basin_volumes_Å3": {"Mg": 5.0, "Rh": 15.0, "B": 9.8}}, "structure": {"cell": {"a": 8.834, "b": 11.069, "c": 3.43}, "sites": [["Mg", "4g", 0.0553, 0.128, 0], ["Mg", "4g", 0.1751, 0.4144, 0], ["Rh", "4g", 0.142, 0.6811, 0], ["B", "4h", 0.0189, 0.2884, 0.5], ["B", "4h", 0.0556, 0.565, 0.5], ["B", "4h", 0.0929, 0.9749, 0.5], ["B", "4h", 0.1306, 0.8194, 0.5], ["B", "4h", 0.2043, 0.2391, 0.5], ["B", "4h", 0.2447, 0.0792, 0.5]], "relaxed_in": "r²SCAN", "starting_structure": "a calculated one from the Open Quantum Materials Database"}, "ground_state": {"method": "r²SCAN", "program": "our DFT code", "energy_above_hull_meV_per_atom": 0, "magnetic_order": "none"}, "run_times": {"this_property": ["Our DFT code, r²SCAN single point with Bader charges (36 atoms, 264 k-points): 27 s on 16 vCPUs (AMD EPYC)."]}}